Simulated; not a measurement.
{"material": "amorphous SiO₂/largely crystalline HfO₂ with an oxide layer of 75% Li and 25% Ca", "family": "dipole layers between amorphous silica and largely crystalline hafnia", "design": {"dopant": "Li", "codopant": "Ca", "share": 25}, "added_cations_1e14_per_cm2": {"Ca": 1.81, "Li": 5.44}, "method": "Learned potentials made this structure. NEP89 quenched the two films, and PET-MAD relaxed them, and then, with every mass set to 25 u, melted the middle of the stack at 5000 K, held it at 3200 K for 4.5 ps, cooled it to 1400 K in 9 ps and then to 100 K, and relaxed it. r²SCAN at 500 eV (PAW, Γ point, dipole correction) then relaxed it for up to 12 steps, towards 0.12 eV/Å. Atoms tagged 0 stayed where the potentials put them, and those tagged 2 moved as one body. The undoped stacks' and crystalline oxides' values were calculated beforehand in the DFT code, with the same PAW files. A threshold shift is the vacuum step of a blank, which is the same stack with a layer of HfO₂, less this stack's.", "check_against_measurements": "This method missed its check: for six elements, differences between mean shifts were 0.32 V off, where 0.25 was allowed and predicting no change gives 0.44. That supports a large change's direction, and not its size. The other quantities are unchecked. No measured shift was compared for Ca. No measured shift was compared for Li.", "limits": "There is no silicon channel, gate metal or fixed charge, and the layer was put at the interface by hand. The potentials have no explicit long-range electrostatics. PET-MAD's energies favour large dipoles more than r²SCAN's do, so it probably exaggerates differences between layers. The slab's free faces can set its gap. The melt's height is fixed by an assumed volume for each oxide, which the added thickness mostly repeats.", "note": "This is one small glass. Its step scatters from glass to glass by 0.6 to 1.2 V, depending on the layer, so only the mean of many is a prediction. A state's shares are as the DFT code divides it among the atoms, and another division would give other shares.", "zero_of_the_shifts": "The blank only adds HfO₂ to HfO₂, which should shift nothing, yet its vacuum step lies 0.26 ± 0.05 V from that of the stack with no layer, for an unknown cause. So the zero of these shifts is unsure by about that much, and those from the blank were mostly more negative than the measured ones.", "threshold_shift_of_all_cells_V": {"mean": -0.872, "standard_error": 0.086, "cells": 127, "mean_from_the_stack_with_no_layer": -0.613}, "r2SCAN": {"vacuum_step_hafnia_less_silica_eV": -1.041, "slab_gap_eV": 4.536, "highest_filled_state_shares": {"Si": 0.0, "O": 0.95, "Hf": 0.05, "Li": 0.0, "Ca": 0.0}, "lowest_empty_state_shares": {"Si": 0.0, "O": 0.4, "Hf": 0.6, "Li": 0.0, "Ca": 0.0}, "threshold_shift_V": -0.8, "largest_force_left_eV_per_angstrom": 0.1, "dopants": {"Ca": {"effective_coordination_number": 4.81, "oxygen_bond_angstrom": 2.318, "share_of_its_oxygens_on_Si": 0.91, "share_of_its_oxygens_on_Hf": 0.27}, "Li": {"effective_coordination_number": 2.31, "oxygen_bond_angstrom": 1.897, "share_of_its_oxygens_on_Si": 1.0, "share_of_its_oxygens_on_Hf": 0.18}}, "Si_O_Si_bridges": 41, "oxygens_on_one_Si": 14, "O_O_bonds": 0}, "structure_from_the_learned_potentials": {"cell_angstrom": [10.5, 10.5, 28.0], "elements": "Si O O O O Si Si O O O Si O Si O O Si Si O Si Si O O O O O O O Si O O Si O O O O O O O Si O Si Si O O Si O Si O O O O Si O O O O Si O O O Si O O Si O O Si O O Si Si Si O O O O Hf O O Hf Hf O O O O O Hf O O O O O Hf O O O Hf O O O O O O Hf O O Hf Hf Hf O O O O O Hf O O Hf Hf Hf O O Hf O O Hf O O O O Hf Hf O O Hf O Hf O Hf Hf O Hf Hf O O O Li O O O Li Li Li Ca Li Ca Li", "tags": "1111101001001000110101010100110100111100100110101001001000011110010110111121112112111211121211222122111121221212211111122222212121221122221222221111111111111", "positions_angstrom": [[9.905, 4.064, 14.064], [9.218, 7.606, 14.433], [10.192, 9.951, 15.151], [6.669, 1.359, 14.148], [6.721, 6.491, 14.452], [1.683, 9.349, 6.134], [9.184, 6.84, 9.837], [3.358, 4.165, 8.729], [4.925, 0.256, 5.891], [8.37, 8.073, 10.627], [9.61, 0.079, 6.318], [5.833, 0.377, 8.358], [5.037, 2.303, 11.149], [0.012, 7.313, 9.01], [5.95, 8.423, 5.562], [5.747, 9.278, 8.628], [7.954, 1.724, 10.177], [4.19, 6.865, 12.77], [7.364, 8.308, 6.406], [5.389, 0.447, 13.604], [2.105, 6.207, 7.977], [0.276, 4.058, 12.615], [8.967, 1.576, 6.14], [9.154, 2.554, 14.188], [4.511, 8.769, 7.682], [5.511, 8.919, 10.129], [7.072, 8.589, 7.989], [4.584, 9.181, 6.088], [8.762, 0.264, 10.539], [2.757, 8.747, 11.499], [1.116, 0.447, 8.439], [4.612, 1.374, 12.45], [8.209, 4.13, 6.83], [3.106, 8.949, 5.41], [2.11, 5.591, 17.058], [0.136, 8.923, 11.354], [6.383, 1.578, 10.536], [5.836, 9.629, 12.785], [8.014, 2.541, 7.062], [8.266, 6.064, 8.73], [8.249, 6.378, 14.873], [0.682, 6.831, 7.605], [0.907, 7.991, 6.527], [1.506, 0.364, 12.574], [9.095, 9.375, 11.335], [1.533, 2.036, 8.424], [7.729, 2.154, 15.1], [8.243, 2.182, 8.634], [1.427, 4.852, 10.212], [2.145, 10.183, 7.446], [6.48, 2.259, 6.654], [1.505, 9.798, 11.401], [10.131, 0.107, 7.875], [10.202, 5.732, 6.949], [7.127, 3.636, 15.335], [7.892, 6.78, 6.237], [8.597, 5.654, 7.181], [3.987, 2.076, 7.464], [8.492, 9.428, 5.998], [9.658, 5.868, 11.049], [0.604, 5.294, 11.54], [3.502, 6.412, 10.344], [8.623, 2.762, 11.185], [5.31, 1.259, 7.095], [0.48, 10.253, 5.44], [3.766, 2.085, 10.093], [3.064, 2.584, 8.662], [1.44, 0.016, 9.948], [7.448, 9.38, 15.133], [2.675, 5.5, 9.297], [2.99, 7.14, 11.781], [8.92, 9.204, 14.476], [2.065, 0.38, 16.829], [5.345, 3.134, 17.062], [1.961, 9.433, 20.776], [8.77, 9.733, 12.884], [7.08, 9.646, 17.138], [7.328, 0.367, 18.868], [8.959, 9.433, 20.774], [3.741, 9.637, 17.2], [2.007, 7.023, 18.439], [3.711, 9.107, 22.588], [3.744, 8.143, 18.666], [2.074, 8.364, 16.78], [0.097, 0.34, 18.645], [1.956, 1.46, 20.574], [0.459, 4.263, 17.276], [0.083, 5.62, 18.789], [3.769, 5.607, 18.998], [5.46, 4.181, 20.774], [0.361, 4.344, 15.266], [8.961, 4.185, 20.778], [5.445, 6.995, 18.407], [5.411, 0.38, 17.074], [3.709, 1.414, 22.528], [0.209, 6.666, 22.539], [3.711, 0.046, 21.058], [9.019, 3.581, 17.257], [7.21, 6.665, 22.534], [1.961, 4.185, 20.773], [8.981, 8.816, 17.198], [7.162, 2.902, 18.81], [3.655, 0.285, 18.915], [5.456, 1.733, 18.528], [0.212, 3.855, 22.588], [7.237, 5.649, 18.89], [5.46, 7.961, 22.164], [0.209, 0.048, 21.059], [7.101, 4.312, 17.316], [7.208, 3.855, 22.59], [0.303, 2.802, 18.735], [0.209, 9.109, 22.587], [8.958, 1.461, 20.578], [2.126, 3.074, 16.961], [3.717, 4.269, 17.497], [5.355, 5.588, 16.9], [5.449, 3.794, 11.567], [8.916, 1.871, 18.446], [8.923, 7.132, 18.417], [8.959, 7.961, 22.165], [8.961, 6.712, 20.58], [3.711, 6.665, 22.536], [5.459, 2.709, 22.164], [5.457, 1.46, 20.578], [0.209, 1.415, 22.531], [1.984, 1.659, 18.445], [7.208, 9.106, 22.589], [0.295, 8.088, 18.609], [5.458, 6.708, 20.581], [8.114, 1.272, 16.451], [8.96, 2.71, 22.164], [1.959, 7.962, 22.168], [8.428, 6.101, 16.519], [3.686, 2.828, 18.928], [0.21, 5.3, 21.065], [5.461, 9.431, 20.772], [3.711, 5.299, 21.063], [7.21, 1.414, 22.535], [0.41, 9.53, 17.059], [7.21, 5.297, 21.062], [1.958, 6.712, 20.583], [1.96, 2.71, 22.16], [7.211, 0.048, 21.061], [3.71, 3.856, 22.588], [4.27, 10.405, 14.68], [5.386, 8.376, 16.749], [6.498, 8.493, 11.512], [8.783, 5.178, 13.866], [1.562, 6.441, 12.201], [7.108, 8.148, 18.627], [4.556, 9.868, 11.341], [7.364, 3.898, 11.943], [2.464, 0.378, 14.26], [10.14, 1.632, 12.339], [5.823, 4.955, 14.864], [5.297, 8.149, 14.413], [4.877, 5.486, 11.581]]}, "structure_after_r2SCAN": {"cell_angstrom": [10.5, 10.5, 28.0], "elements": "Si O O O O Si Si O O O Si O Si O O Si Si O Si Si O O O O O O O Si O O Si O O O O O O O Si O Si Si O O Si O Si O O O O Si O O O O Si O O O Si O O Si O O Si O O Si Si Si O O O O Hf O O Hf Hf O O O O O Hf O O O O O Hf O O O Hf O O O O O O Hf O O Hf Hf Hf O O O O O Hf O O Hf Hf Hf O O Hf O O Hf O O O O Hf Hf O O Hf O Hf O Hf Hf O Hf Hf O O O Li O O O Li Li Li Ca Li Ca Li", "tags": "1111101001001000110101010100110100111100100110101001001000011110010110111121112112111211121211222122111121221212211111122222212121221122221222221111111111111", "positions_angstrom": [[9.792, 4.306, 13.898], [9.163, 7.932, 14.223], [9.998, 10.402, 14.834], [6.529, 1.594, 14.042], [6.673, 6.822, 14.052], [1.683, 9.349, 6.134], [9.17, 6.854, 9.816], [3.358, 4.165, 8.729], [4.925, 0.256, 5.891], [8.349, 8.067, 10.585], [9.61, 0.079, 6.318], [5.833, 0.377, 8.358], [5.021, 2.406, 11.108], [0.012, 7.313, 9.01], [5.95, 8.423, 5.562], [5.747, 9.278, 8.628], [7.925, 1.703, 10.155], [4.112, 6.847, 12.79], [7.364, 8.308, 6.406], [5.237, 0.655, 13.567], [2.105, 6.207, 7.977], [0.22, 4.087, 12.53], [8.967, 1.576, 6.14], [8.997, 2.849, 14.102], [4.511, 8.769, 7.682], [5.518, 8.928, 10.138], [7.072, 8.589, 7.989], [4.584, 9.181, 6.088], [8.679, 0.217, 10.304], [2.693, 8.756, 11.533], [1.116, 0.447, 8.439], [4.491, 1.607, 12.445], [8.209, 4.13, 6.83], [3.106, 8.949, 5.41], [1.92, 6.124, 16.814], [0.062, 9.0, 11.383], [6.344, 1.608, 10.542], [5.597, 9.804, 12.769], [8.014, 2.541, 7.062], [8.266, 6.064, 8.73], [8.173, 6.692, 14.574], [0.682, 6.831, 7.605], [0.907, 7.991, 6.527], [1.478, 0.444, 12.528], [9.025, 9.425, 11.204], [1.533, 2.036, 8.424], [7.548, 2.503, 14.931], [8.243, 2.182, 8.634], [1.418, 4.845, 10.172], [2.145, 10.183, 7.446], [6.48, 2.259, 6.654], [1.458, 9.83, 11.404], [10.131, 0.107, 7.875], [10.202, 5.732, 6.949], [6.936, 3.986, 15.069], [7.892, 6.78, 6.237], [8.597, 5.654, 7.181], [3.987, 2.076, 7.464], [8.492, 9.428, 5.998], [9.628, 5.852, 10.994], [0.577, 5.299, 11.472], [3.468, 6.442, 10.346], [8.618, 2.669, 11.214], [5.31, 1.259, 7.095], [0.48, 10.253, 5.44], [3.757, 2.097, 10.079], [3.064, 2.584, 8.662], [1.461, -0.032, 9.921], [7.297, 9.68, 14.95], [2.675, 5.5, 9.297], [2.927, 7.148, 11.784], [8.754, 9.503, 14.29], [1.891, 0.916, 16.506], [5.16, 3.67, 16.789], [1.796, 9.996, 20.5], [8.553, 9.934, 12.677], [6.952, 10.135, 16.932], [7.175, 0.894, 18.643], [8.795, 9.996, 20.499], [3.612, 10.192, 16.877], [1.88, 7.585, 18.164], [3.546, 9.669, 22.313], [3.591, 8.695, 18.383], [1.923, 8.897, 16.486], [-0.058, 0.874, 18.353], [1.792, 2.023, 20.299], [0.283, 4.778, 17.05], [-0.125, 6.159, 18.53], [3.624, 6.161, 18.714], [5.295, 4.744, 20.499], [0.238, 4.726, 15.059], [8.796, 4.748, 20.502], [5.296, 7.522, 18.149], [5.305, 0.906, 16.836], [3.545, 1.977, 22.253], [0.044, 7.229, 22.263], [3.547, 0.608, 20.782], [8.848, 4.044, 16.974], [7.046, 7.228, 22.258], [1.796, 4.747, 20.497], [8.855, 9.269, 16.921], [6.989, 3.432, 18.521], [3.487, 0.849, 18.612], [5.28, 2.281, 18.261], [0.048, 4.418, 22.312], [7.067, 6.166, 18.6], [5.295, 8.523, 21.889], [0.044, 0.61, 20.783], [6.935, 4.823, 17.02], [7.044, 4.418, 22.314], [0.148, 3.339, 18.497], [0.044, 9.671, 22.312], [8.793, 2.024, 20.302], [1.967, 3.604, 16.705], [3.544, 4.813, 17.222], [5.191, 6.145, 16.579], [5.472, 3.911, 11.431], [8.754, 2.392, 18.206], [8.783, 7.632, 18.165], [8.795, 8.524, 21.889], [8.796, 7.275, 20.305], [3.547, 7.227, 22.261], [5.295, 3.272, 21.888], [5.293, 2.023, 20.302], [0.045, 1.977, 22.255], [1.826, 2.192, 18.159], [7.044, 9.669, 22.313], [0.165, 8.636, 18.351], [5.293, 7.271, 20.305], [7.978, 1.658, 16.282], [8.795, 3.272, 21.888], [1.794, 8.525, 21.892], [8.266, 6.499, 16.229], [3.514, 3.391, 18.663], [0.046, 5.862, 20.79], [5.296, 9.994, 20.496], [3.546, 5.861, 20.787], [7.046, 1.976, 22.259], [0.257, 10.042, 16.792], [7.046, 5.859, 20.787], [1.794, 7.275, 20.308], [1.796, 3.272, 21.884], [7.047, 0.61, 20.785], [3.545, 4.418, 22.312], [4.104, 10.664, 14.672], [5.267, 8.892, 16.556], [6.442, 8.608, 11.632], [8.716, 5.455, 13.618], [1.495, 6.457, 12.158], [6.982, 8.664, 18.408], [4.47, 9.95, 11.234], [7.39, 3.962, 11.796], [2.32, 0.666, 14.21], [10.006, 1.548, 12.555], [5.676, 5.282, 14.432], [5.1, 8.294, 14.37], [4.927, 5.621, 11.489]]}, "run_times": ["melt and quench of 2 cells with the learned potential PET-MAD, 64 runs (157 atoms): 1,968 to 5,883 s each on 4 vCPUs (AMD EPYC, Intel Xeon).", "r²SCAN relaxation, 127 runs (157 atoms): 94 to 970 s each on 16 vCPUs (AMD EPYC, Intel Xeon).", "HSE06 single point, 4 runs (157 atoms): 369 to 795 s each on 16 vCPUs (AMD EPYC, Intel Xeon)."]}